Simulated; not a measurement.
{"formula": "Ba7Nb(BO3)6", "space_group": "R-3", "property": "band gap and magnetic moments under pressure", "method": {"name": "r²SCAN, from cells of slightly less and more volume with the shape and atoms relaxed, at 0 K", "program": "dft", "known_error": "In our tests of r²SCAN on nine mostly stiff crystals without moments, the gap's dE/d ln V was on average 1.0 eV from the measured one and its dE/dP 7 meV per GPa, though a soft crystal's error per GPa can be many times that, and those tests say nothing of a magnet's slopes."}, "notes": ["The remaining notes are on the crystal's structure and ground state.", "r²SCAN can choose the wrong magnetic order, or give one to a crystal that really has none."], "caution": "Some of these results are doubtful; see the notes after them.", "structure": {"cell": {"a": 13.136, "c": 9.599}, "sites": [["Ba", "3a", 0, 0, 0], ["Ba", "18f", 0.0384, 0.4677, 0.3057], ["Nb", "3b", 0, 0, 0.5], ["B", "18f", 0.0582, 0.1936, 0.2513], ["O", "18f", -0.0043, 0.7468, 0.7949], ["O", "18f", 0.0377, 0.1502, 0.3899], ["O", "18f", 0.0417, 0.8656, 0.1717]], "relaxed_in": "r²SCAN", "starting_structure": "a guess, made by putting other elements into another crystal's structure, and relaxing or resizing it with learned potentials"}, "values": {"gap_slope_with_pressure_meV_per_GPa": 5.3, "gap_slope_with_log_volume_eV": -0.33, "least_direct_gap_slope_with_log_volume_eV": -0.41, "log_moment_slope_with_log_volume": null, "hydrostatic_bulk_modulus_GPa": 62.0}, "ground_state": {"method": "r²SCAN", "program": "dft", "energy_above_hull_meV_per_atom": 9, "band_gap_eV": 0.87, "magnetic_order": "ferromagnetic", "kind_of_order_is_decided_in_this_method": false}, "notes_on_the_results": {"notes": ["With 2% less and more volume (steps of 0.02 in ln V), and the shape and atoms relaxed, in the same magnetic order, the pressure changes by +1.33 and −1.15 GPa, which is a bulk modulus of 62.0 GPa. Each 1% of volume changes a by 0.43% and c by 0.13%.", "The r²SCAN gap changes by +8 meV when squeezed and by −6 meV when stretched, so dE/d ln V is −0.33 eV and dE/dP is 5.3 meV per GPa.", "The least direct gap changes by +8 meV when squeezed and by −8 meV when stretched, so its dE/d ln V is −0.41 eV and its dE/dP is 6.6 meV per GPa.", "The moments are too weak for a slope, at 0.034 μB per atom. From the squeezed cell to the stretched one, the integral of the spin density's size is 0.034, 0.034 and 0.034 μB per atom.", "A slope of under 1 eV in the volume is within the method's error, so even its sign is unsure.", "The remaining notes are on the crystal's structure and ground state.", "The magnetic order is undecided, since the lowest states are too close to rank with confidence. The spins lie 8.2 Å or more apart and hardly couple, so they would be paramagnetic at all but the lowest temperatures.", "Without a U, the gap in r²SCAN of a compound with moments on an open d shell can be several times too narrow."]}, "run_times": {"this_property": ["r²SCAN relaxation in a fixed cell, 5 runs (32 atoms, 100 k-points, spin-polarised): from 33 s (2 steps) to 94 s (6 steps) on 16 vCPUs (AMD EPYC), summing to 4.9 min.", "r²SCAN single point with band energies, 3 runs (32 atoms, 100 k-points, spin-polarised): from 30 s (bands at 31 k-points) to 38 s (bands at 32 k-points) on 16 vCPUs (AMD EPYC), summing to 1.7 min.", "Together these used 1.8 vCPU-hours."]}}